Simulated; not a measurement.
{"formula": "Ca3Fe3SbSi2O14", "space_group": "P321", "property": "refractive index and optical absorption", "method": {"name": "r²SCAN+U by independent particles, moved to HSE06's gap, without excitons, local fields, phonons or spin–orbit coupling", "program": "dft", "known_error": "We have no test on magnets, and in our tests on 54 other crystals with direct gaps over 1.2 eV, it missed the refractive index measured below the gap by 3% on average."}, "notes": ["In a magnet one shift for all transitions is crude, and those within an ion's own shell, which colour many such crystals, are missing. If p, d or f levels of Sb form a band edge, spin–orbit coupling mixes them, which can brighten a weak or forbidden transition, though not one that parity forbids, and can shrink the spread between polarisations.", "The onsets share the error of HSE06's gap. In our tests on 44 magnetic insulators of 3d metals, HSE06 missed the measured gap, mostly an edge of absorption, by 0.7 eV on average, and was usually too wide.", "The remaining notes are on the crystal's structure and ground state.", "In our tests on oxides, the gap in r²SCAN with a U missed measured ones by 0.5 eV on average, and was about as often too wide as too narrow.", "r²SCAN+U can choose the wrong magnetic order, or give one to a crystal that really has none."], "caution": "Some of these results are doubtful; see the notes after them.", "values": {"refractive_index_at_long_wavelengths": 1.83, "electronic_permittivity": 3.36, "refractive_index_at_589_nm": 1.87, "refractive_index_at_589_nm_by_polarisation": {"across c": 1.86, "along c": 1.9}, "birefringence_at_long_wavelengths": 0.039, "birefringence_at_589_nm": 0.043, "abbe_number": 29, "onset_of_direct_absorption_at_1_per_μm_eV": 4.29, "onset_above_band_gap_eV": 0.22, "onset_of_direct_absorption_at_10_per_μm_eV": 4.72, "direct_absorption_at_589_nm_per_μm": 0, "efficiency_of_an_ideal_solar_cell_0.5_μm_thick_by_direct_absorption_percent": 0.0}, "structure": {"cell": {"a": 8.125, "c": 5.078}, "sites": [["Ca", "3e", 0.4268, 0, 0], ["Fe", "3f", 0.7499, 0, 0.5], ["Sb", "1a", 0, 0, 0], ["Si", "2d", "1/3", "2/3", 0.4467], ["O", "2d", "1/3", "2/3", 0.762], ["O", "6g", 0.0784, 0.2227, 0.7673], ["O", "6g", 0.1548, 0.6766, 0.3099]], "relaxed_in": "r²SCAN+U (U = 2.5 eV on Fe)", "starting_structure": "a calculated one from the Materials Cloud three-dimensional crystals database, as copied in the data set Massive Atomic Diversity"}, "ground_state": {"method": "r²SCAN+U", "program": "dft", "energy_above_hull_meV_per_atom": 42, "magnetic_order": "ferrimagnetic", "kind_of_order_is_decided_in_this_method": false}, "notes_on_the_results": {"notes": ["Every transition is moved up by 1.05 eV, which makes the least direct gap 4.26 eV, as in HSE06. The band gap in HSE06 is 4.07 eV, and without a phonon or the flip of a spin nothing is absorbed between the two.", "The transition across r²SCAN+U's least direct gap, at M, is forbidden or nearly so: its Kane energy 2|p|²/m is under 0.01 eV. The first transition at that point whose mean Kane energy is 1 eV or more lies 2.61 eV higher.", "Some polarisation reaches 1 per μm at 4.27 eV, and at 4.45 eV all of them do, a spread of 0.18 eV. By axis, it is first reached at 4.28 eV across c and 4.41 eV along c.", "Up to 11 eV, the mean ε₂, smoothed, has peaks of 2.5 at 5.4 eV, 2.3 at 6.9 eV and 3.3 at 10.3 eV.", "The order of its spins splits polarisations that the given structure makes alike, so the spread of the onsets is unsure, and the birefringence may owe something to that order.", "The remaining notes are on the crystal's structure and ground state.", "The magnetic order is undecided, since most of the net moment is that of Fe spins, alone or in chains or layers, on which the other spins' couplings largely cancel, and no order was obtained that differs only in that these alternate.", "A non-collinear magnetic order, of which none was calculated, is likely to be lower."]}, "run_times": {"this_property": ["HSE06 single point with band energies (23 atoms, 36 k-points, bands at 4 k-points, spin-polarised): 2.0 min on 16 vCPUs (AMD EPYC).", "r²SCAN+U single point with independent-particle optics, 2 runs (23 atoms, 200 k-points, spin-polarised): 94 s (1 k-point for the optics, 66 empty bands) and 18 min (95 empty bands) on 16 vCPUs (AMD EPYC).", "Together these used 5.7 vCPU-hours."]}}